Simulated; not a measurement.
{"formula": "Re2SCl8", "space_group": "C2/m", "property": "effective masses", "method": {"name": "r²SCAN+rVV10 without spin–orbit coupling or phonons, as the bare bands' conductivity masses, averaged over each edge's carriers at 300 K", "program": "The DFT code and BoltzTraP2 26.3.1", "known_error": "Our tests don't cover masses that fail their checks, or that are from a gap under 0.1 eV."}, "caution": "Some of these results are doubtful; see the notes after them.", "structure": {"cell": {"a": 7.592, "b": 10.521, "c": 7.393, "beta": 90.49}, "sites": [["Re", "4i", 0.1016, 0, 0.2641], ["S", "2a", 0, 0, 0], ["Cl", "4i", 0.1895, 0, 0.5958], ["Cl", "4i", 0.3916, 0, 0.2039], ["Cl", "8j", 0.0934, 0.2164, 0.2998]], "relaxed_in": "r²SCAN+rVV10", "starting_structure": "a calculated one from the Alexandria database"}, "values": {"electron_mass_mₑ": null, "hole_mass_mₑ": null}, "ground_state": {"method": "r²SCAN+rVV10", "program": "dft", "energy_above_hull_meV_per_atom": 82, "magnetic_order": "none"}, "notes_on_the_results": {"notes": ["Carrier masses, by BoltzTraP2 on the DFT code's bands in r²SCAN+rVV10 without spin–orbit coupling, whose gap is 0.08 eV. They are averaged over the carriers in all of a band edge's valleys at 300 K, with one relaxation time. Below, k is in the reciprocal axes of the conventional cell. The figures in these notes are only a guide, and aren't given as values.", "Electrons, whose edge lies at Γ: 1.43 mₑ along b, 2.38 at 19° from a and 18.3 at 19° from the normal to the ab plane, with a harmonic mean of 2.56. Their density-of-states mass, with all bands and valleys, is 3.83 mₑ. At the edge's own wavevector, the next band lies 0.31 eV higher. Among the states within 0.1 eV of the edge, that vertical distance falls to about 0.15 eV.", "Holes, whose edge lies at the zone-boundary point k = (0, 1, 0): 0.90 mₑ at 9° from the normal to the ab plane, 3.40 along b and 5.26 at 9° from a, with a harmonic mean of 1.89. Their density-of-states mass, with all bands and valleys, is 2.47 mₑ. At the edge's own wavevector, the next band lies 0.83 eV lower. Among the states within 0.1 eV of the edge, that vertical distance falls to about 0.27 eV.", "With a gap under 0.1 eV the masses are unsure, since a slight error in the levels could close it, or change a light mass greatly.", "The remaining notes are on the crystal's structure and ground state.", "In r²SCAN+rVV10, a gap as narrow as this crystal's is often half the real one, or less."]}, "run_times": {"this_property": ["r²SCAN+rVV10 single point with band energies, 5 runs (11 atoms, 144 k-points): from 11 s (bands at 60 k-points) to 45 s (bands at 320 k-points) on 16 vCPUs (Intel Xeon), summing to 1.8 min.", "BoltzTraP2, band interpolation and Boltzmann transport (11 atoms, 4 bands, 574 irreducible k-points): 4 s on 4 vCPUs (AMD EPYC).", "Together these used 29 vCPU-minutes."]}}